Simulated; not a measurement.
{"formula": "YbPd", "space_group": "Pm-3m", "property": "optical response and colour of a metal", "method": {"name": "r²SCAN", "program": "dft", "known_error": "In our tests on 21 metals, its reflectance near 633 nm missed the measured one by 4 percentage points in the median, but by 19 to 28 in copper, TiN and AuAl₂, and in an earlier test by 38 in VN."}, "notes": ["The spectrum is that of independent particles, without local fields or spin–orbit coupling. The free electrons' damping isn't calculated, but taken as 0.1 eV. The transitions between bands are smeared by 0.1 eV, and their lifetimes, which would smooth peaks and dips, are left out.", "A reflectance is a flat surface's at normal incidence, and the colour is that of its mirror reflection in daylight. They and ε are means over polarisations. The film is free-standing and has that mean ε, and the sunlight is AM1.5G. The sphere is far smaller than the wavelength, and a value for a range is a mean over photon energy.", "The lowest plasmon is taken as the first energy at which ε₁ rises through zero with an ε₂ under 2, or under 5 if that zero is sharp. The strongest peak of energy loss can lie far higher. Over 8 eV ε₁ often grazes zero, so the plasmon can be many eV wide, and another zero could have counted. Its energy hasn't been tested against measurement.", "The remaining notes are on the crystal's structure and ground state.", "A real form can lie above another if it is made at high pressure or temperature. DFT can also misrank two forms, as r²SCAN puts rutile above anatase, and hcp Co above bcc.", "r²SCAN binds trivalent Yb too weakly, by about 0.6 eV for each Yb atom beyond its usual error, and divalent YbCl₂ by 0.4, in our tests against measurement. It also puts Yb's filled 4f levels too high, which narrows the gap of a compound of divalent Yb or closes it."], "caution": "Some of these results are doubtful; see the notes after them.", "structure": {"cell": {"a": 3.466}, "sites": [["Yb", "1a", 0, 0, 0], ["Pd", "1b", 0.5, 0.5, 0.5]], "relaxed_in": "r²SCAN", "starting_structure": "a measured one from the Crystallography Open Database"}, "values": {"unscreened_plasma_energy_of_free_electrons_eV": 3.83, "polarisation_of_plasmon_and_onset": "in the direction in which the crystal conducts best", "lowest_plasmon_eV": 10.93, "interband_onset_eV": null, "reflectance_percent": {"450 nm": 47, "550 nm": 65, "633 nm": 72, "650 nm": 72}, "permittivity_at_633_nm": {"ε1": -13, "ε2": 11}, "interband_ε2": {"0.5 eV": 62, "0.75 eV": 53, "1 eV": 38, "1.25 eV": 34, "1.5 eV": 24, "2 eV": 10, "3 eV": 5.9, "5 eV": 4.8}, "plasmonic_quality_−ε1/ε2_at_633_nm": 1.1, "colour_CIELAB": {"L*": 84, "a*": 0, "b*": 16, "C*": 16}, "sunlight_absorbed_by_an_opaque_piece_percent": 34, "daylight_through_a_10_nm_film_percent": 41, "width_of_hyperbolic_range_eV": null, "absorption_of_a_small_sphere_in_water_um2_per_um3": {"400 to 700 nm": 32, "700 to 1350 nm": 4.3}, "mean_interband_ε2_from_800_to_2500_nm": 41}, "ground_state": {"method": "r²SCAN", "program": "dft", "energy_above_hull_meV_per_atom": 16, "magnetic_order": "antiferromagnetic", "kind_of_order_is_decided_in_this_method": false}, "notes_on_the_results": {"notes": ["The free electrons' plasma energy is 3.83 eV (4.3 along a, 3.6 along c and 3.6 along b). The plasmon is given for light polarised in the direction in which the crystal conducts best. That polarisation's ε₁ first rises through zero at 3.61 eV, but with an ε₂ of 6.2 that is too damped to count as a plasmon. The lowest zero that is sharp, or has little loss, is the plasmon at 10.93 eV.", "Up to 8 eV, the mean ε₂ of the transitions between bands has local peaks of 6.4 at 5.4 eV and 6.2 at 7.0 eV. For light polarised in the direction in which the crystal conducts best, the ε₂ of the transitions between bands is already over 1 at 0.3 eV, the lowest energy that is looked at, so no onset is given. A clear window, in which it stays under 1 just above the plasmon, is looked for only where the plasmon lies under 5 eV.", "Between 0.5 and 5 eV, a small sphere of it in water absorbs with its most prominent peak at 4.52 eV, where its cross-section for each volume is 69 μm² per μm³ and ε is −0.35 + 4.9i. The sphere's plasmon needs ε₁ near −3.5 and a small ε₂.", "From 3.75 eV to 3.92 eV, ε₁ is negative for one polarisation and positive for another, and that is the widest of several such stretches. But to count as hyperbolic it has to be larger in size than ε₂ in both, and no such range is 0.05 eV wide. Within that stretch it comes nearest at 3.84 eV, where ε is −0.09 + 6.1i along a and 0.32 + 5.7i along b.", "These are the figures of the magnetic order that is given, and can change much with that order. The plasma energy and colour can be far off if the moments are false. Correlation, which makes the electrons of a narrow f band heavier, is left out, so the real plasma energies are probably lower. Its magnetic order, with its orbitals, has less symmetry than the structure, and so adds to any difference between polarisations. Domains, or warmth, would average that part out. r²SCAN misplaces the f levels of Yb, so the transitions from or to them are unreliable.", "The order of its spins splits polarisations that the structure makes alike, so its contrast between polarisations and any hyperbolic range may owe something to that order, and aren't given as values.", "The remaining notes are on the crystal's structure and ground state.", "The crystal lies 16 meV per atom above another structure of this formula, one built by analogy with a form of YPd, in space group Cmcm.", "The magnetic order is undecided, since the lowest states are too close to rank with confidence. DFT often gives a metal weak moments that the real one lacks, so this one's may not be real.", "Spin–orbit coupling takes the ground state's density of states at the Fermi level from 2.22 to 4.00 per eV per atom. So large a change may come from a sharp peak, and is then unreliable.", "Spin–orbit coupling takes the ground state's largest spin moment from 0.32 to 0.21 μB."]}, "run_times": {"this_property": ["r²SCAN single point with independent-particle optics (4 atoms, 2,662 k-points, 45 empty bands, spin-polarised): 31 min on 4 vCPUs (AMD EPYC)."]}}